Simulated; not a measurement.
{"formula": "Ni2FePaO6", "space_group": "R3", "property": "band gap", "method": {"name": "HSE06, without phonons or spin–orbit coupling, but for the values that name the coupling", "program": "dft", "known_error": "In our tests on 44 magnetic insulators of 3d metals, HSE06 missed the measured gap, mostly an edge of absorption, by 0.7 eV on average, and was usually too wide."}, "notes": ["The least direct gap is taken within one spin.", "Excitations within a partly filled d shell can absorb light far below this gap.", "That is with the moments along c, and is only an estimate, since a magnet's band edges may be other states in the two methods.", "Coordinates of k are in the reciprocal axes of the conventional cell.", "The remaining notes are on the crystal's structure and ground state.", "Few compounds of Pa have been made, so a missing competing phase is likelier than usual.", "r²SCAN+U can choose the wrong magnetic order, or give one to a crystal that really has none."], "structure": {"cell": {"a": 5.249, "c": 14.244}, "sites": [["Ni", "3a", 0, 0, 0], ["Ni", "3a", 0, 0, 0.4994], ["Fe", "3a", 0, 0, 0.702], ["Pa", "3a", 0, 0, 0.2042], ["O", "9b", 0.0218, 0.7183, 0.6011], ["O", "9b", 0.0221, 0.3508, 0.7644]], "relaxed_in": "r²SCAN+U (U = 2.4 eV on Ni and 2.5 eV on Fe)", "starting_structure": "a calculated one from the Alexandria database"}, "values": {"band_gap_eV": 3.4, "gap_type": "between opposite spins", "valence_top_at": "zone-boundary point k = (0.5, 0, 0.5)", "conduction_bottom_at": "zone-boundary point k = (0, 0.5, 1)", "least_direct_gap_eV": 3.54, "least_direct_gap_at": "zone-boundary point k = (0.5, 0, 0.5)", "band_gap_with_spin_orbit_eV": 3.36, "sizes_of_the_largest_moments_within_atomic_spheres_μB": {"Fe": 4.04, "Ni": 1.69, "O": 0.11}}, "ground_state": {"method": "r²SCAN+U", "program": "dft", "energy_above_hull_meV_per_atom": 85, "band_gap_eV": 2.38, "band_gap_with_spin_orbit_eV": 2.33, "magnetic_order": "ferrimagnetic"}, "notes_on_the_results": {"notes": ["The valence top is in the majority spin, and the conduction bottom in the other.", "The gap with spin–orbit coupling is HSE06's, less the 0.04 eV that the coupling takes from the gap in r²SCAN+U on this structure."]}, "run_times": {"this_property": ["HSE06 single point with band energies (10 atoms, 4×4×4 k-mesh, bands at 2 k-points, spin-polarised): 74 s on 16 vCPUs (Intel Xeon)."]}}